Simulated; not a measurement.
{"formula": "Sb2S3", "space_group": "Pnma", "property": "the optical frequencies, with the atoms that move in each", "method": {"name": "lattice dynamics at Γ, starting from the crystal as relaxed in PBE+D3", "program": "our DFT code", "run_in": "PBE+D3", "as_run": ["Our DFT code calculated the vibrations at Γ by perturbation theory in PBE+D3, for the relaxed crystal."], "in_general": "The harmonic frequencies at the zone centre of the primitive cell are calculated in the ground state's own method and magnetic order, for a metal or an insulator. They leave out the longitudinal shift, anharmonicity and the rest of the zone, so they can't show that a crystal is stable. Against 15 or more crystals' measurements, r²SCAN's and HSE06's highest frequency was typically 2 or 3% off, more if soft. Our DFT code gives the force constants, or VASP the forces on displaced atoms, from which our own scripts take them. The scripts impose the crystal's symmetry and the acoustic sum rule, and find the modes."}, "notes": ["Our DFT code calculated the vibrations at Γ by perturbation theory in PBE+D3, for the relaxed crystal."], "values": {"lowest_optical_vibration_at_Γ_in_cm⁻¹": 26, "highest_vibration_at_Γ_without_the_longitudinal_shift_in_cm⁻¹": 325}, "structure": {"cell": {"a": 11.161, "b": 3.845, "c": 10.944}, "sites": [["Sb", "4c", 0.021, 0.25, 0.1737], ["Sb", "4c", 0.3456, 0.25, 0.9655], ["S", "4c", 0.0506, 0.25, 0.6266], ["S", "4c", 0.2112, 0.25, 0.3063], ["S", "4c", 0.3755, 0.25, 0.5586]], "relaxed_in": "PBE+D3", "starting_structure": "a measured one from the Crystallography Open Database"}, "notes_on_the_results": {"notes": ["Optical vibrations at Γ in cm⁻¹, each with the element that has the largest share of its kinetic energy: 26 (81% Sb), 35 (82% Sb), 43 (97% Sb), 46 (96% Sb), 47 (88% Sb), 51 (77% Sb), 53 (90% Sb), 57 (91% Sb), 58 (91% Sb), 65 (91% Sb), 65 (91% Sb), 70 (76% Sb), 75 (84% Sb), 77 (79% Sb), 80 (58% Sb), 86 (55% Sb), 98 (80% Sb), 101 (84% Sb), 114 (82% Sb), 117 (72% S), 123 (89% Sb), 126 (53% S), 130 (85% Sb), 132 (82% S), 133 (68% S), 167 (97% S), 168 (96% S), 184 (98% S), 193 (99% S), 193 (95% S), 195 (96% S), 198 (93% S), 203 (86% S), 203 (94% S), 204 (85% S), 206 (97% S), 209 (99% S), 219 (92% S), 221 (92% S), 230 (95% S), 232 (95% S), 243 (82% S), 247 (94% S), 250 (76% S), 252 (87% S), 254 (88% S), 255 (90% S), 264 (85% S), 279 (85% S), 281 (94% S), 286 (89% S), 294 (86% S), 296 (85% S), 297 (88% S), 298 (85% S), 307 (80% S), 325 (81% S). In a polar crystal these are the transverse frequencies.", "Each element's frequency in cm⁻¹, if one of its atoms moved in every primitive cell, all in step, with the other atoms held, as a root mean square over sites and directions: Sb 118 and S 220. That leaves out the forces between an atom and its own copies, the nearest 3.8 Å away, so an atom that moved alone could be far faster. The root mean square of all the frequencies at Γ, with the three acoustic ones as zero, is 186 cm⁻¹."]}, "run_times": {"this_calculation": ["Our DFT code, PBE+D3 DFPT Γ-point phonons with their ground state, 2 runs (20 atoms): 11 min (48 k-points) and 16 min (216 k-points) on 16 vCPUs (Intel Xeon)."]}}